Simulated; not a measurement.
{"formula": "C28H28N2O8", "space_group": "P-1", "property": "electric field gradients and quadrupole couplings", "method": {"name": "r²SCAN+rVV10", "program": "dft", "known_error": "In our tests on 74 crystals, 83 quadrupole couplings of various elements lay typically 10% from the measured ones, and within 25% four times in five, though small ones can be far off."}, "notes": ["The gradients are for atoms at rest. Vzz is the tensor's principal value of largest size. A coupling is the size of eQVzz/h, for the isotope's tabulated quadrupole moment Q (Stone, IAEA, INDC(NDS)-0833, 2021). A site's number counts its element's sites in the structure's order.", "Our tests had no ²H, and no ¹⁴N in a molecule. Where water or a CH₃, NH₃ or NH₄ group turns, a measured coupling is an average, and can be far smaller.", "The remaining notes are on the crystal's structure and ground state.", "In a crystal of molecules, the gap in r²SCAN+rVV10 was typically 35 to 45% narrower than by G₀W₀ in our tests."], "structure": {"cell": {"a": 5.784, "b": 8.511, "c": 12.641, "alpha": 91.36, "beta": 101.54, "gamma": 95.32}, "sites": [["C", "2i", -0.0186, 0.0901, 0.3363], ["C", "2i", 0.0578, 0.7724, 0.3518], ["C", "2i", 0.1324, 0.3109, 0.9595], ["C", "2i", 0.1002, 0.6042, 0.3517], ["C", "2i", 0.1678, 0.1847, 0.6936], ["C", "2i", 0.2054, 0.0265, 0.7002], ["C", "2i", 0.1716, 0.7337, 0.934], ["C", "2i", 0.2052, 0.0479, 0.3818], ["C", "2i", 0.22, 0.8818, 0.1036], ["C", "2i", 0.2433, 0.8899, 0.3904], ["C", "2i", 0.3159, 0.5566, 0.4259], ["C", "2i", 0.3502, 0.597, 0.5357], ["C", "2i", 0.4522, 0.4235, 0.2716], ["C", "2i", 0.4684, 0.4592, 0.3896], ["H", "2i", 0.0467, 0.7862, 0.6729], ["H", "2i", 0.094, 0.3746, 0.8849], ["H", "2i", 0.0572, 0.647, 0.8763], ["H", "2i", 0.0984, 0.9556, 0.1322], ["H", "2i", 0.2129, 0.3931, 0.0271], ["H", "2i", 0.2575, 0.2255, 0.9506], ["H", "2i", 0.2304, 0.6701, 0.5646], ["H", "2i", 0.3098, 0.2765, 0.7245], ["H", "2i", 0.379, -0.0078, 0.735], ["H", "2i", 0.3077, 0.8171, 0.1714], ["H", "2i", 0.3512, 0.1383, 0.4079], ["H", "2i", 0.3518, 0.9548, 0.0713], ["H", "2i", 0.4195, 0.8576, 0.4231], ["H", "2i", 0.4469, 0.7359, 0.8221], ["O", "2i", 0.0385, 0.4976, 0.7033], ["O", "2i", 0.3666, 0.7929, 0.918], ["O", "2i", 0.3922, 0.5184, 0.203], ["O", "2i", 0.4853, 0.7174, 0.7463], ["N", "2i", 0.0857, 0.7702, 0.02]], "relaxed_in": "r²SCAN+rVV10", "starting_structure": "a measured one from the Crystallography Open Database"}, "values": {"sites": {"C1": {"Vzz_1e21_V_per_m2": 3.69, "asymmetry": 0.02}, "C2": {"Vzz_1e21_V_per_m2": 2.29, "asymmetry": 0.47}, "C3": {"Vzz_1e21_V_per_m2": 3.49, "asymmetry": 0.06}, "C4": {"Vzz_1e21_V_per_m2": 4.65, "asymmetry": 0.16}, "C5": {"Vzz_1e21_V_per_m2": 3.55, "asymmetry": 0.14}, "C6": {"Vzz_1e21_V_per_m2": 3.24, "asymmetry": 0.02}, "C7": {"Vzz_1e21_V_per_m2": 3.41, "asymmetry": 0.57}, "C8": {"Vzz_1e21_V_per_m2": 3.13, "asymmetry": 0.06}, "C9": {"Vzz_1e21_V_per_m2": 3.33, "asymmetry": 0.2}, "C10": {"Vzz_1e21_V_per_m2": 3.29, "asymmetry": 0.15}, "C11": {"Vzz_1e21_V_per_m2": 2.73, "asymmetry": 0.22}, "C12": {"Vzz_1e21_V_per_m2": 3.18, "asymmetry": 0.13}, "C13": {"Vzz_1e21_V_per_m2": 3.42, "asymmetry": 0.69}, "C14": {"Vzz_1e21_V_per_m2": 2.59, "asymmetry": 0.3}, "H1": {"Vzz_1e21_V_per_m2": 2.76, "asymmetry": 0.03, "isotope": "2H", "quadrupole_coupling_size_MHz": 0.191, "highest_NQR_line_MHz": 0.144}, "H2": {"Vzz_1e21_V_per_m2": 2.67, "asymmetry": 0.06, "isotope": "2H", "quadrupole_coupling_size_MHz": 0.184, "highest_NQR_line_MHz": 0.141}, "H3": {"Vzz_1e21_V_per_m2": 2.51, "asymmetry": 0.07, "isotope": "2H", "quadrupole_coupling_size_MHz": 0.174, "highest_NQR_line_MHz": 0.133}, "H4": {"Vzz_1e21_V_per_m2": 2.74, "asymmetry": 0.08, "isotope": "2H", "quadrupole_coupling_size_MHz": 0.189, "highest_NQR_line_MHz": 0.146}, "H5": {"Vzz_1e21_V_per_m2": 2.64, "asymmetry": 0.09, "isotope": "2H", "quadrupole_coupling_size_MHz": 0.183, "highest_NQR_line_MHz": 0.141}, "H6": {"Vzz_1e21_V_per_m2": 2.72, "asymmetry": 0.08, "isotope": "2H", "quadrupole_coupling_size_MHz": 0.188, "highest_NQR_line_MHz": 0.145}, "H7": {"Vzz_1e21_V_per_m2": 2.85, "asymmetry": 0.06, "isotope": "2H", "quadrupole_coupling_size_MHz": 0.197, "highest_NQR_line_MHz": 0.15}, "H8": {"Vzz_1e21_V_per_m2": 2.75, "asymmetry": 0.05, "isotope": "2H", "quadrupole_coupling_size_MHz": 0.19, "highest_NQR_line_MHz": 0.145}, "H9": {"Vzz_1e21_V_per_m2": 2.88, "asymmetry": 0.05, "isotope": "2H", "quadrupole_coupling_size_MHz": 0.199, "highest_NQR_line_MHz": 0.152}, "H10": {"Vzz_1e21_V_per_m2": 2.72, "asymmetry": 0.07, "isotope": "2H", "quadrupole_coupling_size_MHz": 0.188, "highest_NQR_line_MHz": 0.144}, "H11": {"Vzz_1e21_V_per_m2": 2.91, "asymmetry": 0.07, "isotope": "2H", "quadrupole_coupling_size_MHz": 0.201, "highest_NQR_line_MHz": 0.154}, "H12": {"Vzz_1e21_V_per_m2": 2.71, "asymmetry": 0.07, "isotope": "2H", "quadrupole_coupling_size_MHz": 0.187, "highest_NQR_line_MHz": 0.144}, "H13": {"Vzz_1e21_V_per_m2": 2.86, "asymmetry": 0.06, "isotope": "2H", "quadrupole_coupling_size_MHz": 0.198, "highest_NQR_line_MHz": 0.151}, "H14": {"Vzz_1e21_V_per_m2": 1.74, "asymmetry": 0.12, "isotope": "2H", "quadrupole_coupling_size_MHz": 0.12, "highest_NQR_line_MHz": 0.094}, "O1": {"Vzz_1e21_V_per_m2": -17.5, "asymmetry": 0.22, "isotope": "17O", "quadrupole_coupling_size_MHz": 10.8, "highest_NQR_line_MHz": 3.21}, "O2": {"Vzz_1e21_V_per_m2": -11.9, "asymmetry": 0.72, "isotope": "17O", "quadrupole_coupling_size_MHz": 7.38, "highest_NQR_line_MHz": 2.04}, "O3": {"Vzz_1e21_V_per_m2": -14.3, "asymmetry": 0.11, "isotope": "17O", "quadrupole_coupling_size_MHz": 8.83, "highest_NQR_line_MHz": 2.64}, "O4": {"Vzz_1e21_V_per_m2": 12.4, "asymmetry": 0.31, "isotope": "17O", "quadrupole_coupling_size_MHz": 7.68, "highest_NQR_line_MHz": 2.26}, "N": {"Vzz_1e21_V_per_m2": -7.05, "asymmetry": 0.09, "Vzz_axis": "at 87° to its shortest bond (to C)", "isotope": "14N", "quadrupole_coupling_size_MHz": 3.48, "highest_NQR_line_MHz": 2.69}}}, "ground_state": {"method": "r²SCAN+rVV10", "program": "dft", "energy_above_hull_meV_per_atom": 187, "magnetic_order": "none"}, "notes_on_the_results": {"notes": ["By Löwdin's projections, N's p orbital along the axis of Vzz holds 1.52 electrons, and the two across it 1.18 each on average. These counts move charge from anions to cations, so they compare only between sites with like neighbours, and to about 0.03 electron. In our tests such counts followed large changes of a gradient, but not always those of about 10%.", "The remaining notes are on the crystal's structure and ground state.", "Its volume ends 9% smaller than in the measured structure from which it began. The calculation leaves out thermal and zero-point expansion."]}, "run_times": {"this_property": ["r²SCAN+rVV10 single point with electric field gradients (66 atoms, 80 k-points): 38 s on 16 vCPUs (Intel Xeon).", "r²SCAN+rVV10 single point (66 atoms, 80 k-points): 1.8 min on 16 vCPUs (Intel Xeon).", "Together these used 38 vCPU-minutes."]}}